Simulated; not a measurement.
{"formula": "BaZn3V2O8(OH)2", "space_group": "R-3m", "property": "point defect", "of": {"defect": "Mo on V's site"}, "method": {"name": "HSE06 supercell at one k-point, with the atoms held where r²SCAN left them after a search in PBEsol, and corrected for its size", "program": "VASP 6.6.1, with our DFT code for the band gap and the permittivities, and pydefect 0.10.1 for the correction"}, "notes": ["Only the nearest neighbours are listed, so longer bonds may be left out.", "In such a compound of V, HSE06's gap may be too wide as well as too narrow, and the levels' depths err with it.", "The remaining notes are on the crystal's structure and ground state.", "In our tests on thirteen oxides of pentavalent V, the gap in r²SCAN was from 13% narrower than the measured one to 30% wider, and more often wider."], "caution": "Some of these results are doubtful; see the notes after them.", "structure": {"cell": {"a": 5.941, "c": 20.941}, "sites": [["Ba", "3a", 0, 0, 0], ["Zn", "9d", 0.5, 0, 0.5], ["V", "6c", 0, 0, 0.4121], ["O", "6c", 0, 0, 0.2102], ["O", "6c", 0, 0, 0.3326], ["O", "18h", 0.1607, 0.8393, 0.562], ["H", "6c", 0, 0, 0.2577]], "relaxed_in": "r²SCAN", "starting_structure": "a measured one from the Crystallography Open Database"}, "values": {"host_band_gap_eV": 4.66, "stable_charges": [1, 0], "transition_levels": [{"charges": "+1/0", "above_valence_band_eV": 3.79, "below_conduction_band_eV": 0.86}]}, "ground_state": {"method": "r²SCAN", "program": "our DFT code", "energy_above_hull_meV_per_atom": 0, "magnetic_order": "none"}, "notes_on_the_results": {"notes": ["By its imaginary polar vibration the perfect crystal would distort at 0 K, and these numbers are for the undistorted form.", "Charges from +1 to −1 were calculated, in a supercell of 72 atoms whose images lie 9.8 Å apart. There, at one mean-value k-point, away from Γ, VASP relaxed eleven defect structures with PBEsol, and then, with r²SCAN, the best at each charge that the defect held. A relaxation stops, often at its first step in the second functional, once it is predicted to gain under 4 meV more in the first or 8 meV in the second, and that gain is counted. One that runs out of steps may have up to 50 meV left. The size correction (after Kumagai and Oba) uses a static permittivity taken as 12 to 54 by axis. In our DFT code's perturbation theory with r²SCAN a polar vibration is imaginary, at 21i cm⁻¹, so the crystal has no static permittivity of its own, and that vibration is taken as real and very soft.", "VASP then ran HSE06 on two of the defect's structures and on the perfect cell, with the atoms held. Those are the states that were stable in r²SCAN or might become so, with any other spin that lay lowest in PBEsol but that neither of the two could hold, and the hybrid hasn't tested any other charge. The valence-band top is the perfect cell's highest level, moved by r²SCAN's step from its k-point to the true top, and the gap of 4.7 eV is HSE06's by our DFT code.", "As the Fermi level rises through the gap, the defect's charge goes from +1 to 0. (+1/0) lies 3.79 eV above the valence-band top and 0.86 eV below the conduction-band bottom. No negative state was found to be stable in the gap.", "Counting from the valence-band top, the study from r²SCAN's energies, in the same gap, has (+1/0) at 3.85 eV.", "At a charge of +1, it has 4 O at 1.73 to 1.78 Å, where V had 4 O at 1.67 to 1.74 Å. At a charge of 0, with one unpaired electron and 82% of the atoms' spin on one Mo, it has 4 O at 1.77 to 1.85 Å, where V had 4 O at 1.67 to 1.74 Å.", "Where Mo has a partly filled d or f shell, its levels are less sure, since its structures and spins come from semilocal functionals, and a hybrid too can misplace such a shell. At a charge of −1 the extra electrons spread widely from each of the search's usual starting structures that settled in PBEsol, whose conduction band lies too low. A DX centre isn't ruled out."], "on_the_method": {"known_error": "Twenty donors' levels were 0.13 eV from measured ones on average, but the eight deeper than 0.1 eV were 0.3 off and the worst 1.2."}}, "run_times": {"this_property": ["Our DFT code, r²SCAN single point (18 atoms, 50 k-points): 10 s on 4 vCPUs (AMD EPYC).", "Our DFT code, HSE06 single point with band energies (18 atoms, 25 k-points, bands at 3 k-points): 56 s on 16 vCPUs (AMD EPYC).", "Our DFT code, r²SCAN single point with band energies (18 atoms, 108 k-points, bands at 4 k-points): 11 s on 4 vCPUs (AMD EPYC).", "Our DFT code, r²SCAN DFPT Γ-point phonons, permittivity and Born charges with their ground state (18 atoms, 50 k-points, further k-points of its own for the field's response): 32 s on 16 vCPUs (AMD EPYC).", "pydefect, finite-size charge corrections, 10 runs: 2 to 3 s each on 4 vCPUs, summing to 22 s.", "Its runs, timed or not, include those on the perfect crystal, and the semilocal search for the defect's structures."]}}